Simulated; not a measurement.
{"title": "A matched pair for the selective deposition of HfO₂: HfCp₂Cl₂, with SiMe₂(NMe₂)₂ as the inhibitor, on W(110) and on Si₃N₄", "precursor": "HfCp₂Cl₂ [dichlorobis(cyclopentadienyl)hafnium]", "inhibitor": "SiMe₂(NMe₂)₂ [bis(dimethylamino)dimethylsilane]", "co-reactant": "H₂O [water]", "series": ["Selective deposition: each precursor, after SiMe₂(NMe₂)₂ [bis(dimethylamino)dimethylsilane], on two surfaces. The first is bare W(110), and the second is amorphous Si₃N₄ with 4.3 NH₂ and 4.3 NH per nm²", "Selective deposition: HfCp₂Cl₂ [dichlorobis(cyclopentadienyl)hafnium], after each inhibitor, on two surfaces. The first is bare W(110), and the second is amorphous Si₃N₄ with 4.3 NH₂ and 4.3 NH per nm²"], "method": "Plane-wave PAW DFT, on periodic slabs. Learned potentials quenched any glass and proposed the poses and paths, and r²SCAN+rVV10 refined the lowest, so it gives the structures, bond lengths and charges. The other functionals' energies are single points on those structures, with hybrids only where the slab has a gap. A lower pose or path may exist, and only a few sorts of first reaction were searched. On a layer those were up to three sorts at what is left of the surface, and one attack on the inhibitor.", "known_errors": "Such calculations failed our test of whether they predict a measured selectivity. A kinetic rule, which we fixed beforehand, turned their energies into a call of growth on one surface, on the other, or with no selectivity. It was right for 22 of 50 published cases (44%), where always saying “no selectivity” is right for 25. Of the 25 selective cases it got 6 and had 3 backwards, and it called 9 of the other 25 selective. Where all the functionals agreed it was right for 19 of 38. On 24 further cases it got 11, as does that same guess. This tests the slabs, the energies and that rule together, and says nothing of any one energy's accuracy. The simpler comparisons of rates that are given here weren't tested themselves, and neither they nor the methods' agreement should be read as a forecast of whether or where a film grows. Each surface is one small, ideal patch, which is taken to stay as it is. A rate is that of the most reactive site that was found, however scarce, so a face with few such sites can seem as reactive as one with many. Steps, grain boundaries, dirt, later reactions, the precursor's decomposition in the gas and the growth of nuclei are left out, so a ratio of first steps' rates isn't a film's selectivity. This method's transition states missed our check against measurements: r²SCAN+rVV10 put 18 of 19, mostly of small molecules on silicon and metals, lower against the gas than experiments do, and was off by 0.38 eV on average (76% of their mean size, or 3.7 decades in a rate at 250 °C), and rev-vdW-DF2 by 0.30 eV (59%). A second check judged r²SCAN+rVV10's mean errors by pass marks that we fixed beforehand. Its measurements are mostly of small molecules, and its desorptions mostly of weakly bound ones, near 200 K. The 55 free-energy barriers to desorption from metals were 22% off, mostly too high, which passes, but is no better than guessing one value for all (rev-vdW-DF2 was 30% off, mostly too low, and misses). Without Au and Ag r²SCAN+rVV10's error is 32%, which would miss. The 31 on bare oxides and graphite were 18% off, which passes (rev-vdW-DF2 was 29% off, and misses). The 20 prefactors of desorption were 1.5 decades off, mostly too high, which only just passes, but is no better than guessing one value for all. The 16 free-energy barriers to a first reaction on metals were 26% off, mostly too low, which misses (rev-vdW-DF2 was 26% off, mostly too low, and misses). The 14 free-energy barriers to a layer's decomposition on metals were 51% off, mostly too high, which misses, and is no better than guessing one value for all (rev-vdW-DF2 was 50% off, and misses). The worst was four times too high, in a perfect layer that left its fragments no free site, and 3 more layers gave no value. The 10 chances that a precursor reacts at a collision were 4.2 decades off, too high in 8, which misses, and is no better than guessing one value for all (rev-vdW-DF2 was 4.0 decades off, too high in 8, and misses). About half of those references are our estimates from the dose that saturates a face, whereas the calculation is for its best site. The 12 chances that H₂ or CH₄ reacts at a collision with a metal were 1.6 decades off, too high in 12, which passes (rev-vdW-DF2 was 1.0 decades off, too high in 10, and passes). The 43 full layers' densities were 27% off, which misses. On metals the outcome was right for 42 of 43 molecules that react on heating, and 18 of 27 that leave whole, which misses. Another 5 of its slowest cases hadn't ended. No rate was checked for a precursor of Mo, Ru or Hf, on a native oxide, or for any precursor on a layer. The Si₃N₄ slab isn't in its lowest form. The values here count from the slab as it was prepared, unless they say otherwise.", "definitions": "Energies are electronic ones, in eV, with no zero-point term. A binding energy, a top and a reaction energy count from the surface and the molecule apart, and are negative where they lie lower. A reaction's top is its highest saddle, or what stands in for one, and its products may lie higher still. Its barrier is that top above the whole molecule's bound state, as it's given. No barrier was searched between that state and the gas or a path's start, so the desorption barrier is taken as the binding's size. A reaction's values are those of the site where its path was followed, and its product may lie lower at another. A table of the fastest reaction's rates takes each method's own fastest at each temperature. But on a layer each reaction's way in from the gas was followed too, and gives the top where it's the harder step. A layer's loss counts from the intact layer, with any co-reactant apart. It's that of one of the better-held molecules, so a weaker one may go sooner, and the last ones later. A method that has no value for it is given r²SCAN+rVV10's in the fates. Those and the uptakes are a freshly dosed layer's, before any co-reactant. A star marks what is bound to the surface, and ·H a molecule or ligand that has taken up a hydrogen.", "rates": {"about": "Rates are by transition-state theory, from each named method's energies on r²SCAN+rVV10's structures, with a value for each temperature. The spread is the range of the methods' logarithms. rev-vdW-DF2 and optB88-vdW are close kin, so their agreement shows little. Gases are ideal, with their translation, rigid rotation, symmetry number and spin. Calculated vibrations are r²SCAN+rVV10's harmonic ones, of the whole molecule and of the surface's light atoms that it engages. A small imaginary one counts as real, and any under 50 cm⁻¹ is raised to that. Estimated vibrations come from a rule of ours, which turns a gas's rigid motions into soft vibrations and is fitted to calculated ones, so their prefactors are only typical ones. On 919 calculated states, most of them outside that fit, it misses the free energy's thermal part by 12% on average (about 13-fold in a rate at 280 °C), and by far more with bulky ligands, so it's shifted to match a like calculated state where there is one. For a bulky precursor that is bonded or reacting on an insulator's layer, that shift instead comes from fits of ours to how tightly its structure is held, made on about 4,000 calculated states. With each face left out in turn, they miss those states' thermal part by 5% on average (about threefold in a rate at 250 °C). They're less sure in the most crowded states, and at a top that is no saddle. On a conductor's layer the same fits are used, and are less sure, since they were made on insulators. They're corrected there by half of their mean miss on the clean face, for that precursor or else for others. Every site is taken to cover 0.2 nm², to match the calculated one, to ignore its neighbours and to trap each molecule that strikes it while it's empty. Desorption follows from that by detailed balance. “At once” marks a constant over kT/h, about 10¹³ s⁻¹, where this theory fails and no spread is given. A reaction's rate is how fast an unreacted site is converted for good, if that were its only reaction. A product can fall back until its by-product leaves, or until a further step uses it up, which is assumed to take a second. Only the time that a site spends unreacted is counted, so a rate can exceed that step's. A reaction with no barrier, whose product lies below the bound molecule, is taken straight from the gas, with no wait as that molecule, so its rate is an upper limit. A layer's group that leaves as a molecule counts as lost only once it's in the gas. An H atom that splits off an arriving molecule on a metal is assumed not to return. The rate includes the wait for a molecule, so it can't exceed the collisions, and methods that all reach that limit may still differ on the barrier. Tunnelling, other conformers and a weakly bound molecule's free gliding are left out, so the spread isn't the whole error. These are single steps on an ideal face, and not rates of growth.", "celsius": [150, 250, 350], "pressures_Pa": {"precursor": 10, "inhibitor": 100, "co-reactant": 100}}, "surfaces": {"W(110)": {"is": "bare W(110)", "work_function_eV": {"r²SCAN+rVV10": 4.99}}, "Si₃N₄": {"is": "amorphous Si₃N₄ with 4.3 NH₂ and 4.3 NH per nm²", "note": "This is one patch of 1.2 nm² of one glass, whose sites differ from each other and from other patches'. Its top has tetrahedra that share an edge, which may be unusually reactive.", "its_form_here": "These are the values of another form of the surface, 0.02 eV below the prepared one in r²SCAN+rVV10, to which it relaxed once a molecule was taken off.", "slab's_band_edges_from_the_vacuum_eV": {"r²SCAN+rVV10": {"highest_filled": -4.76, "lowest_empty": -0.85}, "HSE06-D3(BJ)": {"highest_filled": -5.39, "lowest_empty": -0.79}}}}, "precursor_on_the_clean_surfaces": {"W(110)": {"cell": "1.13 nm², 64 atoms before the gas, 3×3 k-points and 510 eV", "doubts": ["Some of these results are doubtful; see the notes after them."], "whole_molecule": {"held_by": "4 bonds between its C and the face's W, 4 bonds between its Cl and the face's W, 3 bonds between its Hf and the face's W and 1 bond between its H and the face's W", "shortest_distances_Å": {"its C to the face's W": 2.22, "its Cl to the face's W": 2.51, "its Hf to the face's W": 3.09}, "its_most_stretched_bond": "Hf–C, by 23%", "bader_charge_of_the_bound_molecule_e": -1.36, "binding_energy_eV": {"r²SCAN+rVV10": -2.34, "rev-vdW-DF2": -1.89, "optB88-vdW": -1.59, "spread": "0.75 eV (32%)"}, "vibrations": "calculated", "desorption": {"log10_prefactor_per_second_at_250_C": 18.8, "log10_rate_constant_per_second": {"r²SCAN+rVV10": [-10.9, -5.2, -1.4], "rev-vdW-DF2": [-5.5, -0.9, 2.3], "optB88-vdW": [-2.0, 2.0, 4.7], "spread": [8.9, 7.2, 6.1]}}}, "fastest_reaction_by_r²SCAN+rVV10_at_250_C": {"equation": "HfCp₂Cl₂ → Hf(C₅H₅)₂Cl* + Cl*", "doubts": ["Some of these results are doubtful; see the notes after them."], "sort": "scission of its Hf–Cl bond", "bader_charge_of_the_gas's_atoms_at_its_end_e": -0.89, "reaction_energy_eV": {"r²SCAN+rVV10": -2.8, "rev-vdW-DF2": -2.36, "optB88-vdW": -2.14, "spread": "0.66 eV (24%)"}, "vibrations": "calculated", "notes_on_the_results": {"doubts": ["No barrier was found on the path to its product, so its rate is an upper limit.", "Its reaction energy is that of a lower form of the product, to which no way was calculated."]}}, "other_reactions": [{"equation": "HfCp₂Cl₂ → HfC₁₀H₈Cl* + H* + H* + Cl*, in which further bonds part too", "doubts": ["Some of these results are doubtful; see the notes after them."], "r²SCAN+rVV10": {"top_eV": -2.33, "reaction_energy_eV": -6.07}, "notes_on_the_results": {"doubts": ["One of its bonds parts where no saddle was located, so its saddle is that of another stage.", "Its saddle is very loose, or another motion's.", "Bonds other than its own changed too, and the energies include that.", "Its reaction energy is that of a lower form of the product, to which no way was calculated."]}}], "notes_on_the_results": {"doubts": ["The bound molecule has a bond far longer than in the gas (Hf–C, by 23%), so it's only loosely called whole."]}}, "Si₃N₄": {"cell": "1.16 nm², 105 atoms before the gas, 1×1 k-points and 510 eV", "whole_molecule": {"held_by": "no bond or hydrogen bond, going by distances", "shortest_distances_Å": {"its C to the face's H": 2.35}, "bader_charge_of_the_bound_molecule_e": -0.03, "binding_energy_eV": {"r²SCAN+rVV10": -0.97, "rev-vdW-DF2": -0.85, "optB88-vdW": -1.08, "HSE06-D3(BJ)": -1.12, "ωB97M-V": -1.09, "spread": "0.27 eV (28%)"}, "vibrations": "calculated", "desorption": {"log10_prefactor_per_second_at_250_C": 17.8, "log10_rate_constant_per_second": {"r²SCAN+rVV10": [7.6, 9.6, 10.9], "rev-vdW-DF2": [9.0, 10.7, 11.8], "optB88-vdW": [6.2, 8.4, 9.9], "HSE06-D3(BJ)": [5.7, 8.1, 9.6], "ωB97M-V": [6.2, 8.4, 9.9], "spread": [3.3, 2.6, 2.2]}}}, "fastest_reaction_by_r²SCAN+rVV10_at_250_C": {"equation": "N–H* + HfCp₂Cl₂ → N–Hf(C₅H₅)₂Cl* + HCl", "sort": "exchange of its Cl with the face's N–H", "lengths_at_its_top_Å": {"N–H, parting": 1.49, "Hf–Cl, parting": 2.65, "Hf–N, forming": 2.22}, "barrier_eV": {"r²SCAN+rVV10": 0.95, "rev-vdW-DF2": 0.91, "optB88-vdW": 0.96, "HSE06-D3(BJ)": 0.92, "ωB97M-V": 1.05, "spread": "0.14 eV (15%)"}, "top_eV": {"r²SCAN+rVV10": -0.01, "rev-vdW-DF2": 0.05, "optB88-vdW": -0.13, "HSE06-D3(BJ)": -0.2, "ωB97M-V": -0.04, "spread": "0.25 eV"}, "reaction_energy_with_the_by_product_in_the_gas_eV": {"r²SCAN+rVV10": 0.54, "rev-vdW-DF2": 0.53, "optB88-vdW": 0.36, "HSE06-D3(BJ)": 0.37, "ωB97M-V": 0.43, "spread": "0.18 eV (33%)"}, "vibrations": "calculated", "log10_prefactor_per_second_at_250_C": 11.5, "notes_on_the_results": {"doubts": ["At its path's end the HCl has given its proton to another atom, so its desorption energy includes its forming again."]}}, "other_reactions": [{"equation": "N–H* + HfCp₂Cl₂ → N–Hf(C₅H₅)Cl₂* + CpH", "doubts": ["Some of these results are doubtful; see the notes after them."], "r²SCAN+rVV10": {"top_eV": 0.83, "reaction_energy_with_the_by_product_in_the_gas_eV": 0.75, "the_same_with_the_product_settled_to_a_lower_form_which_the_rates_do_not_use_eV": 0.08}, "notes_on_the_results": {"doubts": ["A stretch of its way has no located saddle, and a higher one may lie there."]}}]}}, "inhibitor_on_the_clean_surfaces": {"W(110)": {"cell": "1.13 nm², 64 atoms before the gas, 3×3 k-points and 510 eV", "whole_molecule": {"held_by": "2 bonds between its N and the face's W", "shortest_distances_Å": {"its N to the face's W": 2.38}, "its_most_stretched_bond": "Si–N, by 5%", "bader_charge_of_the_bound_molecule_e": -0.11, "binding_energy_eV": {"r²SCAN+rVV10": -1.95, "rev-vdW-DF2": -1.6, "optB88-vdW": -1.61, "spread": "0.35 eV (18%)"}, "vibrations": "calculated", "desorption": {"log10_prefactor_per_second_at_250_C": 20.9, "log10_rate_constant_per_second": {"r²SCAN+rVV10": [-1.4, 2.9, 5.7], "rev-vdW-DF2": [2.7, 6.2, 8.5], "optB88-vdW": [2.5, 6.1, 8.4], "spread": [4.1, 3.3, 2.8]}}}, "fastest_reaction_by_r²SCAN+rVV10_at_250_C": {"equation": "SiMe₂(NMe₂)₂ → C₆H₁₇N₂Si* + H*, by C–H scission", "sort": "scission of one of its C–H bonds", "lengths_at_its_top_Å": {"C–H, parting": 1.41}, "bader_charge_of_the_gas's_atoms_at_its_end_e": -0.96, "barrier_eV": {"r²SCAN+rVV10": 0.21, "rev-vdW-DF2": 0.23, "optB88-vdW": 0.34, "spread": "0.13 eV (62%)"}, "top_eV": {"r²SCAN+rVV10": -1.74, "rev-vdW-DF2": -1.37, "optB88-vdW": -1.27, "spread": "0.47 eV (27%)"}, "vibrations": "calculated and estimated", "log10_prefactor_per_second_at_250_C": 12.4}, "log10_rate_of_the_fastest_reaction_per_site_per_second": {"r²SCAN+rVV10": [5.3, 5.3, 5.2], "rev-vdW-DF2": [5.3, 5.3, 5.2], "optB88-vdW": [5.3, 5.3, 5.2], "spread": [0.0, 0.0, 0.0]}, "other_reactions": [{"equation": "SiMe₂(NMe₂)₂ → SiMe₂(NMe₂)* + NMe₂*", "doubts": ["Some of these results are doubtful; see the notes after them."], "r²SCAN+rVV10": {"top_eV": -1.76}, "notes_on_the_results": {"doubts": ["On its path the molecule comes near its periodic image, so the values include that contact.", "Its reaction energy is that of a lower form of the product, to which no way was calculated."]}}]}, "Si₃N₄": {"cell": "1.16 nm², 105 atoms before the gas, 1×1 k-points and 510 eV", "whole_molecule": {"held_by": "1 hydrogen bond between its N and the face's H", "shortest_distances_Å": {"its N to the face's H": 2.31}, "bader_charge_of_the_bound_molecule_e": 0.0, "binding_energy_eV": {"r²SCAN+rVV10": -0.75, "rev-vdW-DF2": -0.66, "optB88-vdW": -0.92, "HSE06-D3(BJ)": -0.81, "ωB97M-V": -0.87, "spread": "0.26 eV (35%)"}, "vibrations": "calculated", "desorption": {"log10_prefactor_per_second_at_250_C": 18.2, "log10_rate_constant_per_second": {"r²SCAN+rVV10": [10.6, 12.0, 13.0], "rev-vdW-DF2": [11.7, 12.9, "at once"], "optB88-vdW": [8.6, 10.4, 11.7], "HSE06-D3(BJ)": [9.9, 11.5, 12.5], "ωB97M-V": [9.2, 11.0, 12.1], "spread": [3.1, 2.5, null]}}}, "fastest_reaction_by_r²SCAN+rVV10_at_250_C": {"equation": "N–H* + SiMe₂(NMe₂)₂ → N–SiMe₂(NMe₂)* + HNMe₂", "sort": "exchange of its NMe₂ with the face's N–H", "lengths_at_its_top_Å": {"N–H, parting": 1.69, "H–N, forming": 1.07, "Si–N, forming": 2.45}, "barrier_eV": {"r²SCAN+rVV10": 1.43, "rev-vdW-DF2": 1.38, "optB88-vdW": 1.43, "HSE06-D3(BJ)": 1.43, "ωB97M-V": 1.49, "spread": "0.11 eV (8%)"}, "top_eV": {"r²SCAN+rVV10": 0.68, "rev-vdW-DF2": 0.72, "optB88-vdW": 0.5, "HSE06-D3(BJ)": 0.61, "ωB97M-V": 0.62, "spread": "0.22 eV (32%)"}, "reaction_energy_with_the_by_product_in_the_gas_eV": {"r²SCAN+rVV10": -0.47, "rev-vdW-DF2": -0.41, "optB88-vdW": -0.56, "HSE06-D3(BJ)": -0.62, "ωB97M-V": -0.55, "spread": "0.21 eV (45%)"}, "desorption_barrier_of_the_by_product_eV": {"r²SCAN+rVV10": 0.43, "rev-vdW-DF2": 0.41, "optB88-vdW": 0.52, "HSE06-D3(BJ)": 0.48, "ωB97M-V": 0.45, "spread": "0.11 eV (26%)"}, "vibrations": "calculated", "log10_prefactor_per_second_at_250_C": 11.3}, "log10_rate_of_the_fastest_reaction_per_site_per_second": {"r²SCAN+rVV10": [-10.9, -9.2, -8.0], "rev-vdW-DF2": [-11.4, -9.6, -8.3], "optB88-vdW": [-8.8, -7.5, -6.6], "HSE06-D3(BJ)": [-10.1, -8.6, -7.5], "ωB97M-V": [-10.3, -8.7, -7.6], "spread": [2.6, 2.1, 1.7]}}}, "inhibitor_layers": {"W(110)": {"form": "a layer of SiC₄H₁₂N and C₂H₆N from SiMe₂(NMe₂)₂, held by Si–W and N–W bonds (SiMe₂(NMe₂)₂ → SiC₄H₁₂N* + C₂H₆N*)", "molecules_in_the_cell": 2, "molecules_per_nm2": 1.3, "height_Å": 4.6, "bonds_to_the_face_of_its_largest_fragment": {"Si–W": {"for_each_molecule": 2.0, "mean_Å": 2.73}, "N–W": {"for_each_molecule": 1.0, "mean_Å": 2.28}}, "share_of_the_face_hidden_from_above": 0.83, "widest_opening_from_above_Å": 2.0, "widest_opening_with_one_missing_Å": 6.2, "energy_of_adding_the_first_eV": {"r²SCAN+rVV10": -3.34, "rev-vdW-DF2": -3.0, "optB88-vdW": -2.93, "spread": "0.41 eV (12%)"}, "loss_by_heat": {"equation": "C₄H₁₂NSi* → CH₃* + C₃H₉NSi*", "doubts": ["Only the scission of one of each molecule's Si–C bonds was searched. Its other bonds may part far sooner.", "Some of these results are doubtful; see the notes after them."], "top_eV": {"r²SCAN+rVV10": 0.74, "rev-vdW-DF2": 0.73, "optB88-vdW": 0.76, "spread": "0.03 eV (4%)"}, "reaction_energy_eV": {"r²SCAN+rVV10": 0.48, "rev-vdW-DF2": 0.46, "optB88-vdW": 0.49, "spread": "0.03 eV (6%)"}, "vibrations": "calculated and estimated", "log10_rate_of_crossing_its_top_per_molecule_per_second": {"r²SCAN+rVV10": [4.2, 5.9, 7.0], "rev-vdW-DF2": [4.4, 6.0, 7.1], "optB88-vdW": [4.0, 5.7, 6.9], "spread": [0.4, 0.3, 0.2]}, "notes_on_the_results": {"doubts": ["By r²SCAN+rVV10 at 250 °C its product mostly falls back, so its rate of crossing is an upper limit on its decomposing by this path.", "In C₄H₁₂NSi* → CH₃* + C₃H₉NSi* nothing was followed to the gas. Its products lie where the path ended, which may be far above their lowest places. So the molecule may decompose nearly as fast as it crosses that top."]}}, "loss_by_H₂O": {"equation": "C₄H₁₂NSi* + H₂O → C₄H₁₃NOSi + H*", "doubts": ["Some of these results are doubtful; see the notes after them."], "top_eV": {"r²SCAN+rVV10": -0.08, "rev-vdW-DF2": 0.04, "optB88-vdW": 0.07, "spread": "0.15 eV"}, "reaction_energy_with_the_by_product_in_the_gas_eV": {"r²SCAN+rVV10": 0.48, "rev-vdW-DF2": 0.45, "optB88-vdW": 0.45, "spread": "0.03 eV (6%)"}, "vibrations": "calculated", "log10_rate_per_molecule_per_second": {"r²SCAN+rVV10": [-5.7, -0.9, 2.3], "rev-vdW-DF2": [-2.1, 1.9, 2.4], "optB88-vdW": [-2.4, 1.7, 2.1], "spread": [3.6, 2.8, 0.3]}, "notes_on_the_results": {"doubts": ["Its path passes through a minimum at -1.71 eV in r²SCAN+rVV10, and its rate includes the wait there, with another state's vibrations standing in for that minimum's.", "The layer is crowded, in that its weakest molecule gains 0.4 eV less than a lone one in r²SCAN+rVV10. Any one molecule's loss can relieve that, so a fast loss may only thin the layer."]}}}, "Si₃N₄": {"no_layer": "No layer was built, since by r²SCAN+rVV10 the whole molecule leaves within a second even at 100 °C, and no reaction that was found would leave a lasting product within an hour at 1 kPa and up to 400 °C."}}, "precursor_on_a_full_layer": {"W(110)": {"note": "These take the layer as given, though r²SCAN+rVV10 doesn't show it to stay at 150 or 250 or 350 °C.", "cell": "1.48 nm², with 138 atoms in the slab and its layer, 2×2 k-points and a cutoff of 510 eV", "doubts": ["Some of these results are doubtful; see the notes after them."], "whole_molecule": {"held_by": "no bond or hydrogen bond, going by distances", "shortest_distances_Å": {"its Cl to an inhibitor's H": 2.71}, "height_of_its_Hf_above_the_undisturbed_layer's_highest_heavy_atom_Å": 2.6, "bader_charge_of_the_bound_molecule_e": -0.03, "binding_energy_eV": {"r²SCAN+rVV10": -0.46, "rev-vdW-DF2": -0.33, "optB88-vdW": -0.53, "spread": "0.20 eV (43%)"}, "vibrations": "estimated", "desorption": {"log10_rate_constant_per_second": {"r²SCAN+rVV10": ["at once", "at once", "at once"], "rev-vdW-DF2": ["at once", "at once", "at once"], "optB88-vdW": [12.6, "at once", "at once"]}}}, "fastest_reaction_by_r²SCAN+rVV10_at_250_C": {"equation": "HfCp₂Cl₂ → C₁₀H₉Cl₂Hf* + H*, by C–H scission", "doubts": ["Some of these results are doubtful; see the notes after them."], "sort": "scission of one of its C–H bonds", "lengths_at_its_top_Å": {"C–H, parting": 1.43}, "barrier_eV": {"r²SCAN+rVV10": 1.45, "rev-vdW-DF2": 1.5, "optB88-vdW": 1.54, "spread": "0.09 eV (6%)"}, "reaction_energy_eV": {"r²SCAN+rVV10": -0.17, "rev-vdW-DF2": 0.19, "optB88-vdW": 0.1, "spread": "0.36 eV (212%)"}, "vibrations": "estimated", "log10_prefactor_per_second_at_250_C": 11.7, "notes_on_the_results": {"doubts": ["By r²SCAN+rVV10 at 250 °C its H could return within a second, so its rate holds only if that H is carried off.", "The search moved inhibitors by up to 2.0 Å across the face, and the energies include that. No barrier to those moves was calculated, so the layer may block more than this shows."]}}, "log10_rate_of_the_fastest_reaction_per_site_per_second": {"r²SCAN+rVV10": [-12.5, -10.6, -9.2], "rev-vdW-DF2": [-14.7, -12.3, -10.6], "optB88-vdW": [-12.7, -10.7, -9.3], "spread": [2.2, 1.7, 1.4]}, "other_reactions": [{"equation": "HfCp₂Cl₂ → Hf(C₅H₅)₂Cl* + Cl*", "doubts": ["Some of these results are doubtful; see the notes after them."], "r²SCAN+rVV10": {"reaction_energy_eV": 0.47}, "notes_on_the_results": {"doubts": ["At 250 °C its product mostly falls back.", "Its product has a HfC₁₀H₁₀Cl with no bond to the face or the layer. Whether that would stay wasn't calculated.", "The search moved inhibitors by up to 2.4 Å across the face, and the energies include that. No barrier to those moves was calculated, so the layer may block more than this shows.", "The single point of the reaction's top lies 0.09 eV below the run that made its structure, so the two are probably in different electronic states."]}}], "notes_on_the_results": {"doubts": ["The search moved inhibitors by up to 1.9 Å across the face, and the energies include that. No barrier to those moves was calculated, so the layer may block more than this shows."]}}}, "precursor_on_a_layer_with_one_molecule_missing": {"W(110)": {"note": "These take the layer as given, though r²SCAN+rVV10 doesn't show it to stay at 150 or 250 or 350 °C.", "cell": "1.48 nm², with 111 atoms in the slab and its layer, 2×2 k-points and a cutoff of 510 eV", "whole_molecule": {"held_by": "bonding of its C to the face's W", "shortest_distances_Å": {"its C to the face's W": 2.14}, "height_of_its_Hf_above_the_undisturbed_layer's_highest_heavy_atom_Å": 0.8, "bader_charge_of_the_bound_molecule_e": -1.28, "binding_energy_eV": {"r²SCAN+rVV10": -2.02, "rev-vdW-DF2": -1.66, "optB88-vdW": -1.6, "spread": "0.42 eV (21%)"}, "vibrations": "estimated", "desorption": {"log10_prefactor_per_second_at_250_C": 18.9, "log10_rate_constant_per_second": {"r²SCAN+rVV10": [-4.9, -0.3, 2.8], "rev-vdW-DF2": [-0.6, 3.2, 5.7], "optB88-vdW": [0.2, 3.8, 6.2], "spread": [5.1, 4.1, 3.4]}}}, "reactions": "No further reaction was searched, since in the learned potential the precursor reacts freely with the face itself. The products of scission of its Hf–Cl bond didn't keep their bonds as DFT relaxed them."}}, "comparison": {"about": "These are calculated steps on ideal slabs, and no forecast of whether or where a film grows, even where the methods agree. A rule that we built on such steps called 22 of 50 published cases of selective deposition rightly (44%), where always saying “no selectivity” gets 25. What follows comes from the same states as the rates above. The precursor's uptake is how often an empty site gains it for at least a second. Where the bound molecule stays that long, every collision is assumed to count, less any that a calculated saddle before that state turns back. Otherwise it's the collisions times the chance of its likeliest reaction that leaves its central atom there. It has a range where a product can fall back or carry that atom off, or where the whole molecule, if it ignored its neighbours, would fill most sites but leaves within a second, as the further step that uses that state up takes a second or no time. Where r²SCAN+rVV10 has a by-product leave within that second, its calculated exit is the further step, and gives no range. By our own criterion the inhibitor stays where a lone molecule takes the layer's form within 100 s at 100 Pa, and then can't return to the gas within a second. A form that loses an H to a metal, or an acidic one to a bare metallic nitride's N or a metal's adsorbed O (whose hop to the metal is assumed), stays instead unless it's over 0.2 eV uphill in free energy, with that H adsorbed or gone as H₂ at 0.1 Pa, and always where we lack the H's energy. The layer is then taken to be complete, unless heat removes one of its molecules, or takes one over the top of a scission on a metal (other than a β hydrogen's), within a second, which may only thin it, and the precursor then has no rate. Nor has it where a form that wouldn't last crosses such a top, or loses one of two fragments other than H, sooner than it returns to the gas. Otherwise, where no form stays the surface is taken to be clean, though a few molecules may still break there, and where only another form does, whose layer wasn't calculated, the precursor has no rate. A layer is full by our own cut-off on what a further molecule gains, and a missing molecule's site is as it was before the inhibitor came. Further bonds, cross-links and reactions of a molecule's leftover ligands are left out, and only a few sorts of loss were searched. A form that has given off a by-product is assumed not to return, though on a hydroxylated oxide it might, by taking a neighbouring OH's proton.", "the_inhibitor's_fate": {"W(110)": {"note": "These leave out a possible way of decomposing, which wasn't searched.", "r²SCAN+rVV10": ["thins or decomposes", "thins or decomposes", "thins or decomposes"], "rev-vdW-DF2": ["thins or decomposes", "thins or decomposes", "thins or decomposes"], "optB88-vdW": ["thins or decomposes", "thins or decomposes", "thins or decomposes"]}, "Si₃N₄": {"r²SCAN+rVV10": ["reacts too slowly to stay", "reacts too slowly to stay", "reacts too slowly to stay"], "rev-vdW-DF2": ["reacts too slowly to stay", "reacts too slowly to stay", "reacts too slowly to stay"], "optB88-vdW": ["reacts too slowly to stay", "reacts too slowly to stay", "reacts too slowly to stay"], "HSE06-D3(BJ)": ["reacts too slowly to stay", "reacts too slowly to stay", "reacts too slowly to stay"], "ωB97M-V": ["reacts too slowly to stay", "reacts too slowly to stay", "reacts too slowly to stay"]}}, "log10_of_the_precursor's_uptake_on_W(110)_over_that_on_Si₃N₄": {"without the inhibitor": {"r²SCAN+rVV10": [7.2, 6.7], "rev-vdW-DF2": [8.1, 7.3, 7.0], "optB88-vdW": [6.1, 5.6, 5.6]}}, "at_250_C": {"the inhibitor": "By r²SCAN+rVV10, on W(110) the inhibitor thins or decomposes, and on Si₃N₄ it reacts too slowly to stay. On W(110) heat breaks up a better-held molecule of the layer in very roughly 10^-6 s (C₄H₁₂NSi* → CH₃* + C₃H₉NSi*, +0.5 eV), though its fragments may rejoin. What that leaves can differ from the calculated gap. On W(110) H₂O removes a better-held molecule of the layer in about 10^1 s (C₄H₁₂NSi* + H₂O → C₄H₁₃NOSi + H*, +0.5 eV), which may only thin it, as it's crowded. What that leaves can differ from the calculated gap.", "without the inhibitor": "By r²SCAN+rVV10, on W(110) the precursor binds by 2.3 eV and stays, and is assumed to be taken up at every collision, which is an upper limit, as any barrier on its way in is left out. On W(110) its bound state already has a bond far longer than in the gas, and so is partly reacted. On Si₃N₄ the precursor is taken up by reacting (N–H* + HfCp₂Cl₂ → N–Hf(C₅H₅)₂Cl* + HCl), at about 10^-3 s⁻¹. Its calculated uptake is at least tenfold faster on W(110) by all 3 methods."}}, "run_times": {"about": "Measured hours of all the calculations that this pair draws on, most of which other records share. A card is a GPU.", "programs": ["dft", "dft", "PET-MAD-S 1.6.0", "simple-dftd3 1.7"], "r²SCAN+rVV10": {"core_hours": 1211.37, "card_hours": 0.4}, "rev-vdW-DF2": {"core_hours": 126.84}, "optB88-vdW": {"core_hours": 131.02}, "HSE06-D3(BJ)": {"core_hours": 0.15, "card_hours": 0.08}, "ωB97M-V": {"core_hours": 0.39, "card_hours": 0.15}, "searches, and other runs": {"core_hours": 459.91, "card_hours": 0.19}}}